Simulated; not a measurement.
{"formula": "BaSrSiS4", "space_group": "P2_1/m", "property": "large polarons", "method": {"name": "r²SCAN+rVV10, by Fröhlich's model and Feynman's solution of it, from the band masses, the Born charges and the vibrations at Γ, with the response to a field in r²SCAN", "program": "dft", "known_error": "In our tests on six simple semiconductors and halides, the electrons' coupling lay within 20% of the value that follows from measurements in five (listed by Devreese, arXiv:cond-mat/0004497) and was half of it in CuCl (whose measured phonon we took from memory), and holes, edges of d or f bands and compounds of Pb, Bi or Po weren't tested."}, "notes": ["Masses are in electron masses, at the polar phonons' energy from each band edge, and α is the Fröhlich coupling. The model leaves out short-range forces, which can trap a carrier whatever its α.", "Here k is in the reciprocal vectors of the cell that is given.", "The remaining notes are on the crystal's structure and ground state.", "The gap in r²SCAN+rVV10 is typically 20 to 30% too narrow, by our tests."], "caution": "Some of these results are doubtful; see the notes after them.", "structure": {"cell": {"a": 6.552, "b": 6.684, "c": 8.597, "beta": 108.87}, "sites": [["Ba", "2e", 0.2116, 0.25, 0.4226], ["Sr", "2e", 0.283, 0.25, 0.9544], ["Si", "2e", 0.7088, 0.25, 0.7994], ["S", "2e", 0.8799, 0.25, 0.0546], ["S", "2e", 0.908, 0.25, 0.6467], ["S", "4f", 0.5006, 0.4998, 0.2562]], "relaxed_in": "r²SCAN+rVV10", "starting_structure": "a calculated one from the Alexandria database"}, "values": {"electron_frohlich_coupling": null, "electron_polaron_binding_meV": null, "electron_polaron_mass_m_e": null, "hole_frohlich_coupling": null, "hole_polaron_binding_meV": null, "hole_polaron_mass_m_e": null, "mean_longitudinal_polar_phonon_meV": null}, "ground_state": {"method": "r²SCAN+rVV10", "program": "dft", "energy_above_hull_meV_per_atom": 0, "magnetic_order": "none"}, "notes_on_the_results": {"notes": ["A polar vibration is so soft that the coupling depends on small errors in the forces. The lowest polar one lies at 25 cm⁻¹, and its kinetic energy is 64% S and 33% Sr. Adding (2.5 meV)² to the square of each vibration's energy changes the coupling by more than our limit of 8%.", "ε∞ is 4.46 and ε₀ is too large to be sure of, and 1/ε∞ − 1/ε₀, as a mean over directions, is 0.172. The longitudinal polar modes that screen most lie between 5 and 69 meV. One mean stands for them only roughly. Of all this, only ε∞ counts as a value.", "Electrons, at the zone-boundary point k = (0.5, 0, 0): the conductivity mass is 1.4, and α uses ⟨√m⟩² = 1.7. Summed over the polar modes, α is 6.83, and with a mean phonon of 18 meV the length √(ħ/2mω) is 11.2 Å. The polaron is bound by 140 meV, and its mass is 76. With the band's anisotropy, the coupling is taken to add to the polaron's mass as α = 8.75 would in a round band. By direction and band, the masses run from about 0.64 to 4.9 or more, so one mass stands for them only roughly. The polaron's binding and mass are unsure, since so strongly coupled a carrier may well trap itself and hop, which a large polaron's model doesn't describe. None of these numbers for the electrons counts as a value, since they rest on that soft vibration.", "Holes, at Γ: the conductivity mass is 0.92, and α uses ⟨√m⟩² = 1.5. Summed over the polar modes, α is 5.73, and with a mean phonon of 19 meV the length √(ħ/2mω) is 11.4 Å. The polaron is bound by 122 meV, and its mass is 140. With the band's anisotropy, the coupling is taken to add to the polaron's mass as α = 10.66 would in a round band. By direction and band, the masses run from about 0.34 to 9.0 or more, so one mass stands for them only roughly. The polaron's binding and mass are unsure, since so strongly coupled a carrier may well trap itself and hop, which a large polaron's model doesn't describe. None of these numbers for the holes counts as a value, since they rest on that soft vibration, and since in r²SCAN+rVV10 another valley at a point near k = (0.5, 0, 0), or a flat stretch of the band, lies within 0.05 eV of their edge, and the model leaves that out."]}, "run_times": {"this_property": ["r²SCAN+rVV10 finite-difference Γ-point phonons with their ground state (14 atoms, 24 k-points): 66 s on 16 vCPUs (AMD EPYC).", "r²SCAN DFPT permittivity and Born charges with their ground state (14 atoms, 24 k-points, 72-point k-mesh for the density and further k-points of its own for the field's response): 44 s on 16 vCPUs (AMD EPYC).", "r²SCAN+rVV10 single point with band energies, 2 runs (14 atoms, 24 k-points, bands at 105 k-points): 10 to 13 s each on 16 vCPUs (AMD EPYC).", "r²SCAN+rVV10 single point with band energies, 2 runs (14 atoms, 24 k-points, bands at 16 k-points): 12 to 13 s each on 4 vCPUs (AMD EPYC).", "Together these used 37 vCPU-minutes."]}}